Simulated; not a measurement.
{"formula": "KLi2(OH)3", "space_group": "P2_1/m", "property": "effective masses", "method": {"name": "r²SCAN+rVV10 without spin–orbit coupling or phonons, as the bare bands' conductivity masses, averaged over each edge's carriers at 300 K", "program": "The DFT code and BoltzTraP2 26.3.1", "known_error": "We have no test on bands as narrow as its holes', whose masses depend strongly on the functional, and whose real carriers often hop as small polarons, while in our tests the electrons' masses of 12 semiconductors were 8% off HSE06's."}, "notes": ["A carrier's mass is the harmonic mean over directions.", "The distance to the next band is the least at one k-point, among the states within 0.1 eV of the edge.", "The remaining notes are on the crystal's structure and ground state.", "The gap in r²SCAN+rVV10 is typically 20 to 30% too narrow, by our tests."], "caution": "The crystal's structure or ground state is in some doubt; see the notes after the results.", "structure": {"cell": {"a": 5.663, "b": 5.034, "c": 5.946, "beta": 102.48}, "sites": [["K", "2e", 0.1579, 0.25, 0.2734], ["Li", "4f", 0.3487, 0.0043, 0.8156], ["O", "2e", 0.0881, 0.25, 0.7967], ["O", "2e", 0.6182, 0.25, 0.9207], ["O", "2e", 0.6763, 0.25, 0.4203], ["H", "2e", 0.6135, 0.25, 0.5586], ["H", "2e", 0.7806, 0.25, 0.8906], ["H", "2e", 0.9687, 0.25, 0.6518]], "relaxed_in": "r²SCAN+rVV10", "starting_structure": "a calculated one from the Materials Project"}, "values": {"electron_mass_mₑ": 0.55, "electron_masses_by_direction_mₑ": {"at 25° from the normal to the bc plane": 0.53, "at 25° from c": 0.55, "along b": 0.57}, "electron_density_of_states_mass_mₑ": 0.54, "effective_density_of_conduction_states_at_300_K_per_cm3": 1e+19, "conduction_bottom_at": "Γ", "distance_to_the_next_conduction_band_eV": 1.86, "hole_mass_mₑ": 5.9, "hole_masses_by_direction_mₑ": {"at 21° from the normal to the bc plane": 3.9, "at 21° from c": 7.6, "along b": 8.6}, "hole_density_of_states_mass_mₑ": 10, "effective_density_of_valence_states_at_300_K_per_cm3": 8.2e+20, "valence_top_at": "Γ", "distance_to_the_next_valence_band_eV": 0.0}, "ground_state": {"method": "r²SCAN+rVV10", "program": "dft", "energy_above_hull_meV_per_atom": 0, "magnetic_order": "none"}, "notes_on_the_results": {"notes": ["The remaining notes are on the crystal's structure and ground state.", "Learned potentials relaxed some other structures of this formula and put them higher, and DFT didn't calculate them, so one may still be lower."]}, "run_times": {"this_property": ["r²SCAN+rVV10 single point with band energies, 5 runs (18 atoms, 60 k-points): from 5 s (bands at 256 k-points) to 9 s (bands at 320 k-points) on 16 vCPUs (AMD EPYC), summing to 34 s.", "BoltzTraP2, band interpolation and Boltzmann transport (18 atoms, 6 bands, 613 irreducible k-points): 13 s on 4 vCPUs (Intel Xeon).", "Together these used 9.9 vCPU-minutes."]}}